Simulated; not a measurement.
{"formula": "Eu2CdTl", "space_group": "Fm-3m", "property": "optical response and colour of a metal", "method": {"name": "r²SCAN", "program": "dft", "known_error": "In our tests on 21 metals, its reflectance near 633 nm missed the measured one by 4 percentage points in the median, but by 19 to 28 in copper, TiN and AuAl₂, and in an earlier test by 38 in VN."}, "notes": ["The spectrum is that of independent particles, without local fields or spin–orbit coupling. The free electrons' damping isn't calculated, but taken as 0.1 eV. The transitions between bands are smeared by 0.1 eV, and their lifetimes, which would smooth peaks and dips, are left out.", "A reflectance is a flat surface's at normal incidence, and the colour is that of its mirror reflection in daylight. They and ε are means over polarisations. The film is free-standing and has that mean ε, and the sunlight is AM1.5G. The sphere is far smaller than the wavelength, and a value for a range is a mean over photon energy. The dip is the lowest clear local minimum from 390 to 750 nm, and its place is only rough.", "The lowest plasmon is taken as the first energy at which ε₁ rises through zero with an ε₂ under 2, or under 5 if that zero is sharp. The strongest peak of energy loss can lie far higher. Over 8 eV ε₁ often grazes zero, so the plasmon can be many eV wide, and another zero could have counted. Its energy hasn't been tested against measurement.", "The remaining notes are on the crystal's structure and ground state.", "r²SCAN puts Eu's filled 4f levels too high, which narrows the gap of a compound of divalent Eu or closes it, and its volume can be 5% too small.", "r²SCAN can choose the wrong magnetic order in a metal."], "caution": "Some of these results are doubtful; see the notes after them.", "structure": {"cell": {"a": 7.862}, "sites": [["Eu", "8c", 0.25, 0.25, 0.25], ["Cd", "4a", 0, 0, 0], ["Tl", "4b", 0.5, 0.5, 0.5]], "relaxed_in": "r²SCAN", "starting_structure": "a calculated one from the Materials Project"}, "values": {"unscreened_plasma_energy_of_free_electrons_eV": 3.15, "polarisation_of_plasmon_and_onset": "in the direction in which the crystal conducts best", "lowest_plasmon_eV": 8.14, "interband_onset_eV": null, "reflectance_percent": {"450 nm": 60, "550 nm": 57, "633 nm": 53, "650 nm": 52}, "permittivity_at_633_nm": {"ε1": -0.8, "ε2": 18}, "dip_in_reflectance": {"wavelength_nm": 670, "reflectance_percent": 52}, "interband_ε2": {"0.5 eV": 54, "0.75 eV": 41, "1 eV": 29, "1.25 eV": 21, "1.5 eV": 18, "2 eV": 18, "3 eV": 7.8, "5 eV": 4.4}, "plasmonic_quality_−ε1/ε2_at_633_nm": 0.04, "colour_CIELAB": {"L*": 80, "a*": -1, "b*": -3, "C*": 4}, "sunlight_absorbed_by_an_opaque_piece_percent": 40, "daylight_through_a_10_nm_film_percent": 25, "width_of_hyperbolic_range_eV": null, "absorption_of_a_small_sphere_in_water_um2_per_um3": {"400 to 700 nm": 20, "700 to 1350 nm": 7.0}, "mean_interband_ε2_from_800_to_2500_nm": 31}, "ground_state": {"method": "r²SCAN", "program": "dft", "energy_above_hull_meV_per_atom": 0, "magnetic_order": "antiferromagnetic"}, "notes_on_the_results": {"notes": ["The free electrons' plasma energy is 3.15 eV (3.6 along c, 2.9 along b and 2.9 along a). The plasmon is given for light polarised in the direction in which the crystal conducts best. That polarisation's ε₁ first rises through zero at 1.90 eV, but with an ε₂ of 16 that is too damped to count as a plasmon. The lowest zero that is sharp, or has little loss, is the plasmon at 8.14 eV.", "Up to 8 eV, the mean ε₂ of the transitions between bands has a local peak of 3.3 at 6.7 eV. For light polarised in the direction in which the crystal conducts best, the ε₂ of the transitions between bands is already over 1 at 0.3 eV, the lowest energy that is looked at, so no onset is given. A clear window, in which it stays under 1 just above the plasmon, is looked for only where the plasmon lies under 5 eV.", "At 633 nm, depending on the polarisation, the reflectance runs from 51 to 53%, a contrast of 2 points.", "Between 0.5 and 5 eV, a small sphere of it in water absorbs with its most prominent peak at 4.36 eV, where its cross-section for each volume is 94 μm² per μm³ and ε is −1.8 + 4.2i for the polarisation that absorbs most. The sphere's plasmon needs ε₁ near −3.5 and a small ε₂.", "These are the figures of the magnetic order that is given, and can change much with that order. The plasma energy and colour can be far off if the moments are false. Its magnetic order, with its orbitals, has less symmetry than the structure, and so adds to any difference between polarisations. Domains, or warmth, would average that part out. r²SCAN misplaces the f levels of Eu, so the transitions from or to them are unreliable.", "The order of its spins splits polarisations that the structure makes alike, so its contrast between polarisations and any hyperbolic range may owe something to that order, and aren't given as values.", "The remaining notes are on the crystal's structure and ground state.", "In its magnetic order, a distortion strains the crystal by up to 1.0%, which is averaged out in the structure that is given."]}, "run_times": {"this_property": ["r²SCAN single point with independent-particle optics (8 atoms, 392 k-points, 196-point k-mesh for the optics, 182 bands, k·p interpolation between the k-points, spin-polarised): 5.5 min on 4 vCPUs (Intel Xeon)."]}}